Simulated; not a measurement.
{"formula": "La6Ru2Ga", "space_group": "C2/m", "property": "Bader charges", "method": {"name": "r²SCAN, with Bader's analysis of the density", "program": "our DFT code", "known_error": "In our tests on over 100 crystals, our DFT code's and VASP's mean charges of an element differed by 0.01 e in the median, and by about 0.3 e at most, in perchlorates, where our DFT code's match a calculation with all the electrons."}, "notes": ["Sites are numbered by element in the order of the structure's list, and are given only where an element's atoms differ by 0.05 e or more.", "A Bader charge is not an oxidation state: in a salt it's usually smaller, and in an alloy it also counts how the atoms share the space.", "Our own script averages the atoms' charges, and gives any maximum of the density on a bond between two like atoms of a non-metal or metalloid to those atoms.", "Electrons between the atoms, as in an electride, count as an atom's unless the density has a maximum there."], "values": {"mean_charges_e": {"La": 0.83, "Ru": -1.6, "Ga": -1.74}, "charges_of_unlike_sites_e": {"La1": 0.8, "La2": 0.89, "La3": 0.79}, "mean_basin_volumes_Å3": {"La": 26.9, "Ru": 26.6, "Ga": 39.3}}, "structure": {"cell": {"a": 10.462, "b": 5.287, "c": 9.271, "beta": 98.23}, "sites": [["La", "4i", 0.0633, 0, 0.3428], ["La", "4i", 0.3104, 0, 0.887], ["La", "4i", 0.3785, 0, 0.3376], ["Ru", "4i", 0.2772, 0, 0.6204], ["Ga", "2a", 0, 0, 0]], "relaxed_in": "r²SCAN", "starting_structure": "a calculated one from the Alexandria database"}, "ground_state": {"method": "r²SCAN", "program": "our DFT code", "energy_above_hull_meV_per_atom": 70, "magnetic_order": "none"}, "repeats": [{"of": "Bader's analysis", "report": ["The program critic2 divided VASP's r²SCAN density of our DFT code's structure among the atoms by Bader's method.", "Bader charges, in e, as each element's mean: La +0.82, Ru −1.59 and Ga −1.73.", "Where an element's atoms differ, their charges by site are: La1 +0.80, La2 +0.88 and La3 +0.78."]}], "run_times": {"this_property": ["Our DFT code, r²SCAN single point with Bader charges (9 atoms, 384 k-points): 18 s on 16 vCPUs (AMD EPYC)."]}}